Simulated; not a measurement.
{"formula": "IOF3", "space_group": "P2_12_12_1", "property": "Pockels effect", "method": {"name": "r²SCAN perturbation theory for χ⁽²⁾, the Raman tensors and the Born charges, and r²SCAN+rVV10 finite displacements for the vibrations at Γ, in a clamped cell at 0 K and at low optical frequency", "program": "The DFT code, with our own scripts for combining those by Veithen, Gonze and Ghosez's formula", "known_error": "In our tests on ten bulk crystals with gaps over 1.5 eV in r²SCAN, a main entry was typically 16% from the measured one and 0.6 to 1.3 times it, but three or four times off against films of AlN and GaN, and other entries were rougher."}, "notes": ["r is in Voigt's notation, with x, y and z along a, b and c. Symmetry gives the entries that aren't listed, and all change sign in the inverted crystal.", "Each largest value is over all polarisations of the light and directions of the field. The field's sense, which isn't given, is the one that makes r positive, and its parts' signs follow that.", "A field E changes the refractive index n by −n³rE/2.", "The values leave out spin–orbit coupling.", "The remaining notes are on the crystal's structure and ground state.", "The gap of a halide in r²SCAN+rVV10 is typically 25 to 35% too narrow, by our tests.", "With spin–orbit coupling a gap in r²SCAN+rVV10 is usually too narrow, so it needn't be nearer the real one than the gap without."], "caution": "The crystal's structure or ground state is in some doubt; see the notes after the results.", "values": {"largest_r_pm_per_V": 2.43, "largest_n3r_pm_per_V": 12.3, "largest_n3r_over_the_permittivity_along_the_field_pm_per_V": 2.09, "of_the_largest_r": {"light_polarised": "at θ = 59° from z and φ = 45° from x", "field": "at θ = 47° from z and φ = 46° from x", "electrons_part_pm_per_V": 0.18, "ions_part_pm_per_V": 2.25, "clamped_permittivity_along_the_field": 7.92, "vibrations_that_give_most": [{"frequency_cm-1": 55, "part_pm_per_V": 0.44, "kinetic_energy": "59% on I, 28% on F and 13% on O"}]}, "of_the_largest_n3r_over_the_permittivity": {"light_polarised": "at θ = 45° from z and φ = 0° from x", "field": "along b", "refractive_index": 1.75, "r_pm_per_V": 2.02, "electrons_part_pm_per_V": 0.15, "ions_part_pm_per_V": 1.87, "clamped_permittivity_along_the_field": 5.18, "vibrations_that_give_most": [{"frequency_cm-1": 534, "part_pm_per_V": 0.93, "kinetic_energy": "72% on F and 22% on I"}, {"frequency_cm-1": 64, "part_pm_per_V": 0.56, "kinetic_energy": "56% on I and 35% on F"}]}, "r_pm_per_V": {"r63": -2.26, "r52": -2.02, "r41": -1.99}, "electrons_parts_pm_per_V": {"r63": -0.16, "r52": -0.15, "r41": -0.16}, "ions_parts_pm_per_V": {"r63": -2.1, "r52": -1.87, "r41": -1.82}, "refractive_indices_for_light_polarised": {"along a": 1.754, "along b": 1.663, "along c": 1.745}}, "structure": {"cell": {"a": 4.954, "b": 5.37, "c": 11.132}, "sites": [["I", "4a", 0.1563, 0.0667, 0.0903], ["O", "4a", 0.1854, 0.6578, 0.5315], ["F", "4a", 0.0335, 0.2813, 0.2197], ["F", "4a", 0.038, 0.0081, 0.6839], ["F", "4a", 0.1787, 0.1222, 0.4611]], "relaxed_in": "r²SCAN+rVV10", "starting_structure": "a calculated one from the Materials Project"}, "ground_state": {"method": "r²SCAN+rVV10", "program": "dft", "energy_above_hull_meV_per_atom": 6, "magnetic_order": "none"}, "notes_on_the_results": {"notes": ["The electrons' response keeps r²SCAN's own gap, which is about 4.0 eV on its k-mesh, though a mesh can miss the band edges. The cell is clamped, as above its acoustic resonances, so the part that a piezoelectric strain adds is left out.", "The product n³r is largest for about the same light and field as r.", "The remaining notes are on the crystal's structure and ground state.", "Learned potentials relaxed some other structures of this formula and put them higher, and DFT didn't calculate them, so one may still be lower."]}, "run_times": {"this_property": ["r²SCAN DFPT Raman tensors and χ⁽²⁾ with their ground state (20 atoms, 24 k-points, 40-point k-mesh for the density and further k-points of its own for the field's response): 66 s on 16 vCPUs (AMD EPYC).", "r²SCAN+rVV10 finite-difference Γ-point phonons with their ground state (20 atoms, 32 k-points): 97 s on 16 vCPUs (AMD EPYC).", "r²SCAN DFPT permittivity and Born charges with their ground state (20 atoms, 32 k-points, further k-points of its own for the field's response): 19 s on 16 vCPUs (AMD EPYC).", "Together these used 49 vCPU-minutes."]}}